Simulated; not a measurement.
{"formula": "Li6Ag5Zn", "space_group": "C2/m", "property": "relaxed structure and formation energy", "method": {"name": "r²SCAN", "program": "dft", "known_error": "On alloys and other crystals with few anions or none in our tests, it missed measured formation enthalpies by 0.05 eV per atom and volumes by 1.5% on average. Its competing phases and elements may have used any of our builds. Put on one zero, their energies agreed within 0.13 meV per atom in nine of ten, but about one magnetic run in fifty ended in another state."}, "notes": ["A learned potential took the relaxation's first steps, and DFT finished it. No distortion of lower symmetry was looked for, except any that an order of spins or orbitals brings, so the crystal may be unstable against one.", "The hull is built from a list of measured and predicted phases of these elements, in the same method. Most of those were relaxed by a learned potential and then loosely by DFT, which in a few left the potential's cell as it was.", "In our tests the cohesive energies of 22 transition metals missed by 0.4 eV per atom on average, and a compound carries its elements' errors in proportion.", "The states at the Fermi level are averaged over about 0.1 eV.", "A label such as Li1 counts that element's sites, in the structure's order.", "The formation energy is relative to bcc Li, fcc Ag and hcp Zn.", "Our list of phases has no other structure of this formula, so none was compared."], "structure": {"cell": {"a": 13.755, "b": 6.037, "c": 4.544, "beta": 101.57}, "sites": [["Li", "4g", 0, 0.2496, 0], ["Li", "8j", 0.1664, 0.2497, 0.6836], ["Ag", "2c", 0, 0, 0.5], ["Ag", "4i", 0.1679, 0, 0.1832], ["Ag", "4i", 0.3353, 0, 0.8142], ["Zn", "2d", 0, 0.5, 0.5]], "relaxed_in": "r²SCAN", "before_relaxation": {"source": "a calculated one from the Alexandria database", "space_group": "C2/m", "cell": {"a": 14.103, "b": 6.046, "c": 4.565, "beta": 102.42}, "sites": [["Li", "4g", 0, 0.2496, 0], ["Li", "8j", 0.1665, 0.2498, 0.6854], ["Ag", "2c", 0, 0, 0.5], ["Ag", "4i", 0.1678, 0, 0.1858], ["Ag", "4i", 0.3353, 0, 0.814], ["Zn", "2d", 0, 0.5, 0.5]]}}, "values": {"formation_energy_eV_per_atom": -0.154, "energy_above_hull_meV_per_atom": 23, "cohesive_energy_eV_per_atom": 2.26, "band_gap_eV": 0.0, "states_at_fermi_level_per_eV_per_atom": 0.29, "unenhanced_sommerfeld_coefficient_mJ_per_K2_per_mol_of_atoms": 0.69, "density_g_per_cm3": 5.81, "volume_Å3_per_atom": 15.4, "magnetic_order": "none", "dimensions_of_bonding": 3, "is_polar": false, "nearest_neighbours_Å": {"Li–Ag": 2.7, "Li–Zn": 2.73}, "neighbours": {"Li1": "6 Ag (2 at 2.71, 2 at 2.73 and 2 at 2.74 Å), 2 Zn at 2.73 Å and 4 Li (2 at 2.94, 1 at 3.01 and 1 at 3.02 Å)", "Li2": "7 Ag at 2.70 to 2.74 Å, 1 Zn at 2.73 Å and 4 Li (1 at 2.94, 2 at 3.02 and 1 at 3.10 Å)", "Ag1": "8 Li at 2.73 Å, 2 Ag at 2.96 Å and 2 Zn at 3.02 Å [cuboctahedron]", "Ag2": "8 Li at 2.70 to 2.74 Å and 4 Ag (1 at 2.96, 2 at 3.02 and 1 at 3.11 Å)", "Ag3": "8 Li at 2.71 to 2.74 Å, 1 Zn at 2.91 Å and 3 Ag (2 at 3.02 and 1 at 3.11 Å)", "Zn": "8 Li at 2.73 Å and 4 Ag (2 at 2.91 and 2 at 3.02 Å)"}, "lowest_mixture_of_other_formulas": [{"formula": "LiAg", "space_group": "I4_1/amd", "share_of_atoms": 0.667, "formation_energy_eV_per_atom": -0.17, "structure_is_from": "Alexandria"}, {"formula": "Li2AgZn", "space_group": "F-43m", "share_of_atoms": 0.333, "formation_energy_eV_per_atom": -0.188, "structure_is_from": "Alexandria"}], "energy_above_that_mixture_meV_per_atom": 23}, "notes_on_the_results": {"notes": ["The relaxed crystal is itself among the listed phases, one from Alexandria.", "No lower state came from starting with parallel spins."]}, "run_times": {"relaxation_and_ground_state": ["The learned potential PET-MAD, first guess at the structure, which DFT may not use (12 atoms): 9 s on 4 vCPUs (AMD EPYC).", "r²SCAN single point, 2 runs (12 atoms): 17 s (192 k-points, light settings) and 20 s (60 k-points, spin-polarised) on 4 vCPUs (Intel Xeon).", "r²SCAN single point, 3 runs (12 atoms): from 8 s (192 k-points, spin-polarised, light settings) to 14 s (540 k-points) on 16 vCPUs (Intel Xeon), summing to 33 s.", "r²SCAN relaxation, 2 runs (12 atoms): 10 s (192 k-points, 7 steps) and 47 s (540 k-points, 9 steps) on 16 vCPUs (Intel Xeon).", "r²SCAN single point with band energies (12 atoms, 243 k-points, bands at 320 k-points): 11 s on 16 vCPUs (Intel Xeon).", "Together these used 30 vCPU-minutes."]}}